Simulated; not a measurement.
{"material": "amorphous SiO₂/largely crystalline HfO₂ with an oxide layer of 50% Nd and 50% W", "family": "dipole layers between amorphous silica and largely crystalline hafnia", "design": {"dopant": "W", "codopant": "Nd", "share": 50}, "added_cations_1e14_per_cm2": {"Nd": 3.63, "W": 3.63}, "method": "Learned potentials made this structure. NEP89 quenched the two films, and PET-MAD relaxed them, and then, with every mass set to 25 u, melted the middle of the stack at 5000 K, held it at 3200 K for 4.5 ps, cooled it to 1400 K in 9 ps and then to 100 K, and relaxed it. r²SCAN in our DFT code at 500 eV (PAW, Γ point, dipole correction) then relaxed it for up to 12 steps, towards 0.12 eV/Å. Atoms tagged 0 stayed where the potentials put them, and those tagged 2 moved as one body. The undoped stacks' and crystalline oxides' values were calculated beforehand in our DFT code, with the same PAW files. A threshold shift is the vacuum step of a blank, which is the same stack with a layer of HfO₂, less this stack's. The learned potential is poor for open 4f shells, so it melted La in place of Nd, and only the DFT relaxation tells the two apart. There Nd is trivalent, with its 4f electrons held in the core, so their levels are left out of the gap.", "check_against_measurements": "This method missed its check: for six elements, differences between mean shifts were 0.32 V off, where 0.25 was allowed and predicting no change gives 0.44. That supports a large change's direction, and not its size. The other quantities are unchecked. No measured shift was compared for Nd. No measured shift was compared for W.", "limits": "There is no silicon channel, gate metal or fixed charge, and the layer was put at the interface by hand. The potentials have no explicit long-range electrostatics. PET-MAD's energies favour large dipoles more than r²SCAN's do, so it probably exaggerates differences between layers. The slab's free faces can set its gap. The melt's height is fixed by an assumed volume for each oxide, which the added thickness mostly repeats.", "note": "This is one small glass. Its step scatters from glass to glass by 0.6 to 1.2 V, depending on the layer, so only the mean of many is a prediction. A state's shares are as our DFT code divides it among the atoms, and another division would give other shares.", "caution": "Some of these results are doubtful; see the notes after them.", "zero_of_the_shifts": "The blank only adds HfO₂ to HfO₂, which should shift nothing, yet its vacuum step lies 0.26 ± 0.05 V from that of the stack with no layer, for an unknown cause. So the zero of these shifts is unsure by about that much, and those from the blank were mostly more negative than the measured ones.", "threshold_shift_of_all_cells_V": {"mean": -0.322, "standard_error": 0.081, "cells": 128, "mean_from_the_stack_with_no_layer": -0.058}, "r2SCAN": {"vacuum_step_hafnia_less_silica_eV": -1.431, "slab_gap_eV": 3.28, "highest_filled_state_shares": {"O": 0.95, "Si": 0.0, "Hf": 0.04, "W": 0.01, "Nd": 0.01}, "lowest_empty_state_shares": {"O": 0.36, "Si": 0.01, "Hf": 0.04, "W": 0.57, "Nd": 0.02}, "threshold_shift_V": 0.014, "largest_force_left_eV_per_angstrom": 1.235, "dopants": {"Nd": {"effective_coordination_number": 6.24, "oxygen_bond_angstrom": 2.439, "share_of_its_oxygens_on_Si": 0.23, "share_of_its_oxygens_on_Hf": 0.69}, "W": {"effective_coordination_number": 4.35, "oxygen_bond_angstrom": 1.817, "share_of_its_oxygens_on_Si": 0.21, "share_of_its_oxygens_on_Hf": 0.42}}, "Si_O_Si_bridges": 44, "oxygens_on_one_Si": 8, "O_O_bonds": 0}, "structure_from_the_learned_potentials": {"cell_angstrom": [10.5, 10.5, 30.0], "elements": "O O O O O O Si O O O O O Si Si O O Si O O Si O O Si Si O O O Si O Si Si O O O O O Si O O O Si O O Si Si Si O Si Si Si Si Si O O Si Si O O O O O Si O O Si O O O O O O O Hf O Hf Hf O Hf Hf Hf O Hf O O O O O O O Hf Hf O Hf Hf O O O O Hf O O O Hf O O O O Hf O O O O O Hf O O O Hf Hf Hf O Hf O O O Hf Hf O O O O O O O O O O Hf Hf O O O Hf O O O O O O O W O Nd O W O O W O O W O Nd Nd O O O O O Nd", "tags": "11011101000011110100001111110101011001101010001011111001111110011000000121112121222212212121211121221121211211122111211112222122112212222121112211111111111111111111111111", "positions_angstrom": [[9.081, 4.096, 10.743], [2.732, 1.044, 13.012], [5.738, 10.232, 6.205], [4.115, 7.803, 13.2], [1.16, 9.498, 14.407], [4.174, 0.691, 10.763], [6.43, 6.566, 7.433], [1.708, 1.119, 16.115], [1.25, 0.537, 7.318], [0.655, 1.933, 5.198], [3.642, 8.702, 6.643], [6.142, 5.999, 8.955], [5.049, 4.284, 11.76], [5.012, 6.619, 9.928], [10.052, 1.348, 8.999], [5.35, 0.808, 13.218], [0.728, 7.141, 7.834], [2.242, 1.85, 9.368], [9.621, 7.134, 5.288], [8.644, 1.46, 8.172], [10.139, 5.967, 7.592], [3.02, 0.403, 5.525], [0.918, 7.145, 12.493], [8.847, 1.596, 13.204], [7.891, 9.015, 11.768], [8.065, 1.974, 11.857], [10.344, 9.525, 10.769], [9.982, 4.077, 14.277], [0.461, 9.756, 5.092], [7.151, 7.579, 11.79], [0.999, 1.764, 8.355], [4.363, 5.388, 10.77], [2.16, 6.698, 7.182], [0.921, 7.509, 9.37], [6.716, 7.173, 13.304], [4.944, 6.432, 6.719], [1.363, 0.512, 5.702], [7.74, 2.399, 9.198], [7.864, 1.703, 14.555], [7.773, 0.113, 7.946], [3.235, 0.542, 9.467], [8.379, 9.39, 5.776], [8.184, 6.46, 11.253], [7.14, 9.61, 6.833], [4.124, 10.233, 6.583], [3.674, 7.267, 7.354], [6.468, 3.855, 11.1], [10.28, 2.947, 6.182], [1.226, 8.777, 10.313], [9.453, 9.302, 12.114], [8.035, 2.654, 15.913], [7.82, 3.068, 10.672], [9.222, 5.047, 13.251], [0.056, 8.493, 7.239], [9.87, 8.713, 5.786], [4.218, 1.356, 12.259], [8.87, 1.919, 17.054], [1.882, 8.124, 11.635], [10.076, 2.597, 13.581], [9.464, 0.133, 13.037], [7.168, 9.748, 19.732], [9.252, 5.818, 6.235], [8.962, 2.128, 6.721], [5.8, 7.648, 10.9], [9.336, 5.404, 11.654], [9.746, 4.379, 5.592], [3.961, 7.389, 8.949], [6.796, 8.162, 7.496], [7.65, 5.815, 6.641], [4.055, 0.388, 8.076], [0.745, 3.134, 7.498], [2.262, 9.77, 9.625], [5.174, 6.604, 23.377], [4.649, 3.206, 18.934], [4.326, 7.282, 17.184], [10.464, 7.993, 20.709], [5.173, 2.72, 24.851], [6.695, 8.146, 20.746], [3.423, 4.016, 24.481], [1.713, 6.22, 15.669], [1.674, 2.72, 24.853], [6.925, 9.267, 24.478], [10.424, 0.237, 23.092], [6.923, 2.766, 22.896], [5.175, 5.038, 13.214], [5.176, 7.972, 24.848], [5.173, 10.412, 24.903], [3.465, 3.36, 16.247], [3.422, 2.765, 22.896], [1.781, 5.461, 19.479], [3.424, 9.266, 24.478], [9.684, 9.315, 19.583], [6.921, 4.016, 24.481], [10.439, 2.28, 20.576], [6.612, 3.371, 16.253], [9.004, 3.586, 19.986], [3.424, 0.238, 23.089], [6.369, 6.949, 19.188], [8.672, 6.602, 23.379], [10.427, 8.016, 22.892], [3.466, 0.892, 19.215], [8.715, 1.373, 21.273], [10.424, 9.264, 24.48], [1.726, 1.566, 21.299], [3.425, 5.488, 23.091], [0.345, 5.95, 11.517], [5.248, 1.74, 21.186], [1.673, 6.602, 23.376], [6.647, 4.492, 20.327], [1.718, 6.704, 21.266], [1.648, 5.164, 17.483], [8.674, 7.971, 24.849], [8.673, 10.413, 24.908], [7.177, 2.607, 20.7], [1.228, 3.531, 19.516], [3.458, 6.804, 19.165], [10.425, 2.764, 22.899], [8.597, 0.214, 18.479], [3.393, 8.08, 20.841], [3.423, 2.419, 20.605], [0.051, 1.221, 18.882], [5.175, 1.353, 23.378], [3.425, 8.015, 22.894], [1.673, 5.162, 24.904], [5.173, 5.162, 24.905], [5.018, 5.35, 19.676], [1.674, 1.352, 23.38], [8.675, 2.721, 24.853], [8.156, 7.256, 17.233], [3.36, 4.508, 20.532], [8.67, 5.162, 24.907], [6.922, 5.488, 23.091], [5.072, 6.766, 21.31], [6.927, 8.017, 22.893], [1.673, 7.97, 24.847], [6.926, 0.24, 23.09], [1.675, 10.411, 24.906], [5.41, 0.118, 18.892], [10.423, 4.016, 24.482], [2.418, 7.785, 16.833], [4.903, 9.33, 20.596], [8.552, 7.092, 21.113], [8.676, 1.353, 23.381], [10.421, 5.488, 23.093], [10.365, 7.116, 15.7], [4.165, 2.969, 12.0], [0.037, 6.502, 19.337], [9.971, 9.658, 17.035], [0.868, 4.378, 15.019], [5.08, 5.259, 17.601], [5.04, 6.721, 14.096], [5.621, 7.723, 15.608], [0.715, 2.989, 17.157], [7.243, 10.087, 17.159], [9.115, 8.293, 16.188], [1.778, 9.069, 20.253], [1.702, 6.578, 13.728], [2.312, 0.233, 14.628], [10.068, 8.009, 12.867], [8.993, 3.938, 15.584], [4.934, 3.186, 17.132], [4.525, 9.156, 17.86], [1.814, 9.941, 18.126], [6.132, 10.155, 15.128], [3.785, 6.07, 15.397], [7.001, 1.604, 19.013], [8.185, 8.866, 14.812], [5.095, 1.378, 17.047], [3.719, 9.91, 15.229], [8.37, 5.647, 19.028]]}, "structure_after_r2SCAN": {"cell_angstrom": [10.5, 10.5, 30.0], "elements": "O O O O O O Si O O O O O Si Si O O Si O O Si O O Si Si O O O Si O Si Si O O O O O Si O O O Si O O Si Si Si O Si Si Si Si Si O O Si Si O O O O O Si O O Si O O O O O O O Hf O Hf Hf O Hf Hf Hf O Hf O O O O O O O Hf Hf O Hf Hf O O O O Hf O O O Hf O O O O Hf O O O O O Hf O O O Hf Hf Hf O Hf O O O Hf Hf O O O O O O O O O O Hf Hf O O O Hf O O O O O O O W O Nd O W O O W O O W O Nd Nd O O O O O Nd", "tags": "11011101000011110100001111110101011001101010001011111001111110011000000121112121222212212121211121221121211211122111211112222122112212222121112211111111111111111111111111", "positions_angstrom": [[9.033, 4.073, 10.804], [2.796, 1.076, 13.072], [5.738, 10.232, 6.205], [3.891, 7.69, 13.288], [1.371, 9.403, 14.273], [4.206, 0.752, 10.773], [6.43, 6.566, 7.433], [1.558, 0.961, 16.14], [1.25, 0.537, 7.318], [0.655, 1.933, 5.198], [3.642, 8.702, 6.643], [6.142, 5.999, 8.955], [5.079, 4.282, 11.758], [5.001, 6.603, 9.926], [10.052, 1.35, 8.996], [5.388, 0.669, 13.221], [0.728, 7.141, 7.834], [2.235, 1.82, 9.375], [9.621, 7.134, 5.288], [8.644, 1.46, 8.172], [10.139, 5.967, 7.592], [3.02, 0.403, 5.525], [0.887, 7.061, 12.506], [8.821, 1.5, 13.143], [7.932, 8.962, 11.647], [8.016, 1.902, 11.819], [10.414, 9.486, 10.761], [9.983, 3.932, 14.302], [0.461, 9.756, 5.092], [7.068, 7.617, 11.844], [0.999, 1.764, 8.355], [4.357, 5.358, 10.76], [2.16, 6.698, 7.182], [0.951, 7.487, 9.364], [6.518, 7.501, 13.364], [4.944, 6.432, 6.719], [1.363, 0.512, 5.702], [7.739, 2.402, 9.174], [7.842, 1.523, 14.503], [7.773, 0.113, 7.946], [3.258, 0.537, 9.489], [8.379, 9.39, 5.776], [8.015, 6.361, 11.484], [7.14, 9.61, 6.833], [4.124, 10.233, 6.583], [3.674, 7.267, 7.354], [6.442, 3.813, 11.04], [10.28, 2.947, 6.182], [1.289, 8.72, 10.337], [9.477, 9.236, 12.065], [7.992, 2.43, 15.882], [7.8, 3.033, 10.661], [9.192, 4.96, 13.358], [0.056, 8.493, 7.239], [9.87, 8.713, 5.786], [4.279, 1.336, 12.303], [8.73, 1.62, 17.032], [1.891, 7.993, 11.642], [10.039, 2.503, 13.522], [9.474, 0.062, 12.983], [6.887, 9.404, 19.533], [9.252, 5.818, 6.235], [8.962, 2.128, 6.721], [5.752, 7.648, 10.9], [9.244, 5.354, 11.762], [9.746, 4.379, 5.592], [3.961, 7.389, 8.949], [6.796, 8.162, 7.496], [7.65, 5.815, 6.641], [4.055, 0.388, 8.076], [0.745, 3.134, 7.498], [2.345, 9.728, 9.696], [4.975, 6.27, 23.328], [4.482, 2.908, 18.899], [4.366, 7.117, 17.276], [10.287, 7.707, 20.681], [4.974, 2.386, 24.801], [6.483, 7.87, 20.683], [3.225, 3.682, 24.431], [1.617, 6.102, 15.701], [1.475, 2.386, 24.804], [6.726, 8.933, 24.429], [10.225, -0.097, 23.043], [6.725, 2.432, 22.847], [5.308, 5.111, 13.165], [4.978, 7.638, 24.799], [4.975, 10.078, 24.853], [3.519, 3.011, 16.111], [3.223, 2.431, 22.846], [1.592, 5.204, 19.419], [3.225, 8.932, 24.429], [9.376, 9.131, 19.851], [6.723, 3.682, 24.431], [10.249, 2.029, 20.55], [6.576, 3.146, 16.203], [8.812, 3.338, 19.913], [3.225, -0.096, 23.039], [6.082, 6.736, 19.059], [8.473, 6.268, 23.329], [10.228, 7.682, 22.842], [3.138, 0.699, 19.195], [8.526, 1.118, 21.238], [10.225, 8.93, 24.43], [1.511, 1.282, 21.281], [3.226, 5.154, 23.042], [0.232, 5.912, 11.527], [5.044, 1.394, 21.047], [1.475, 6.268, 23.327], [6.478, 4.262, 20.311], [1.548, 6.417, 21.235], [1.512, 4.92, 17.457], [8.476, 7.637, 24.8], [8.475, 10.079, 24.858], [7.034, 2.38, 20.65], [1.064, 3.259, 19.495], [3.301, 6.487, 19.136], [10.226, 2.43, 22.849], [8.512, -0.091, 18.511], [3.205, 7.786, 20.778], [3.168, 2.189, 20.581], [-0.144, 0.979, 18.886], [4.976, 1.019, 23.328], [3.226, 7.681, 22.844], [1.475, 4.828, 24.854], [4.975, 4.828, 24.856], [4.826, 5.028, 19.622], [1.475, 1.018, 23.331], [8.476, 2.387, 24.804], [8.102, 6.851, 17.123], [3.167, 4.236, 20.505], [8.471, 4.828, 24.857], [6.724, 5.154, 23.041], [4.897, 6.462, 21.251], [6.729, 7.683, 22.843], [1.475, 7.636, 24.798], [6.728, -0.094, 23.041], [1.476, 10.077, 24.856], [5.127, 0.024, 19.15], [10.224, 3.682, 24.433], [2.455, 7.603, 16.868], [4.712, 9.087, 20.76], [8.32, 6.767, 21.03], [8.477, 1.019, 23.332], [10.223, 5.154, 23.043], [10.389, 7.122, 15.809], [4.253, 2.966, 12.141], [-0.17, 6.219, 19.306], [10.067, 9.324, 17.278], [0.861, 4.204, 15.047], [5.031, 4.928, 17.567], [4.935, 6.686, 14.14], [5.536, 7.692, 15.672], [0.497, 2.736, 17.176], [7.631, 9.501, 16.952], [8.957, 8.187, 16.285], [1.587, 8.703, 20.076], [1.607, 6.416, 13.748], [2.373, 0.218, 14.656], [10.074, 7.972, 12.861], [9.03, 3.671, 15.64], [4.91, 2.902, 17.097], [4.382, 8.979, 18.065], [1.799, 9.663, 17.975], [6.234, 9.902, 15.022], [3.77, 5.942, 15.43], [6.885, 1.295, 19.01], [8.305, 8.687, 14.712], [5.158, 1.081, 17.091], [3.803, 9.97, 15.311], [8.154, 5.453, 19.018]]}, "notes_on_the_results": {"known_limit": "Where our DFT code holds a lanthanide's 4f shell in the core, it uses pslibrary's PAW files with an added f projector. That projector was set by agreement with VASP, so a repeat in VASP isn't wholly independent. "}, "run_times": ["melt and quench of 2 cells with the learned potential PET-MAD, 64 runs (170 atoms): 2,180 to 5,684 s each on 4 vCPUs (AMD EPYC, Intel Xeon).", "r²SCAN relaxation in our DFT code, 128 runs (170 atoms): 143 to 1,262 s each on 16 vCPUs (AMD EPYC, Intel Xeon).", "HSE06 single point in our DFT code, 4 runs (170 atoms): 430 to 771 s each on 16 vCPUs (AMD EPYC, Intel Xeon)."]}